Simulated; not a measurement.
{"formula": "Ti4FeZn3", "space_group": "P4/mmm", "property": "magnetic ground state among collinear orders", "method": {"name": "r²SCAN", "program": "dft", "known_error": "On metals of V to Ni other than oxides and halides in our tests, it told rightly whether a magnet has a net moment or is an antiferromagnet in 82 of 96, made strong magnets' net moments 14% too large on average, and gave moments to 13 of 22 that have no magnetic order. Its competing phases and elements may have used any of our builds. Put on one zero, their energies agreed within 0.13 meV per atom in nine of ten, but about one magnetic run in fifty ended in another state."}, "notes": ["The moments are spins alone, and a site's is that within a sphere whose radius is about 0.4 of its atom's shortest bond.", "A label such as Ti1 counts that element's sites, in the structure's order.", "r²SCAN puts the magnetic metals Cr, Fe and Co too low in energy beside many of their compounds, so one that has been made can seem unstable, most of all where that element is among its competing phases.", "Plain r²SCAN's moments in the antiferromagnetic metals that we tested were about right where the measured ones are large, but 1 to 2 μB too high where those are about 2 μB or less. Plain r²SCAN also gives moments, small or large, to many metals that have no magnetic order."], "caution": "Some of these results are doubtful; see the notes after them.", "values": {"magnetic_order": "antiferromagnetic", "kind_of_order_is_decided_in_this_method": true, "net_moment_μB_per_formula_unit": 0.0, "site_moments_μB": {"Ti1": [0.65, -0.65], "Ti2": [0.65, -0.65], "Fe": [1.65, -1.65]}, "list_of_orders": [{"order": "the ground state's order (spins opposed in all of the Fe–Ti1 pairs at 2.57 Å, none of the Ti2–Ti2 pairs at 3.03 Å, none of the Fe–Fe pairs at 3.03 Å, all of the Ti1–Ti2 pairs at 3.37 Å and all of the Ti2–Ti2 pairs at 3.41 Å)", "energy_meV_per_magnetic_atom": -44}, {"order": "spins opposed in all of the Fe–Ti1 pairs at 2.57 Å, none of the Ti2–Ti2 pairs at 3.03 Å, none of the Fe–Fe pairs at 3.03 Å, half of the Ti1–Ti2 pairs at 3.37 Å and all of the Ti2–Ti2 pairs at 3.41 Å", "energy_meV_per_magnetic_atom": -28}, {"order": "spins opposed in all of the Fe–Ti1 pairs at 2.57 Å, none of the Ti2–Ti2 pairs at 3.03 Å, none of the Fe–Fe pairs at 3.03 Å, none of the Ti1–Ti2 pairs at 3.37 Å and all of the Ti2–Ti2 pairs at 3.41 Å", "energy_meV_per_magnetic_atom": -14.5}, {"order": "spins opposed in all of the Fe–Ti1 pairs at 2.57 Å, none of the Ti2–Ti2 pairs at 3.03 Å, none of the Fe–Fe pairs at 3.03 Å, all of the Ti1–Ti2 pairs at 3.37 Å and none of the Ti2–Ti2 pairs at 3.41 Å", "energy_meV_per_magnetic_atom": 0}]}, "structure": {"cell": {"a": 3.031, "c": 12.989}, "sites": [["Ti", "2g", 0, 0, 0.1099], ["Ti", "2g", 0, 0, 0.3682], ["Fe", "1c", 0.5, 0.5, 0], ["Zn", "1d", 0.5, 0.5, 0.5], ["Zn", "2h", 0.5, 0.5, 0.2383]], "relaxed_in": "r²SCAN", "starting_structure": "a calculated one from the Alexandria database"}, "ground_state": {"method": "r²SCAN", "program": "dft", "energy_above_hull_meV_per_atom": 18}, "notes_on_the_results": {"notes": ["By their coarse meshes of k-points, the list's energies can be several meV off.", "Spins are parallel out to 12.86 Å, and opposed in all of the Fe–Fe pairs at 12.99 Å and in all at 13.34 Å. The spins form alternating (001) layers, 13.0 Å apart.", "This is the lowest state found from 20 collinear starts. The list's distances and energies, per Fe, are from rougher runs with fewer k-points, on the structure to which parallel spins first relaxed. With the two compared states relaxed and with the full k-points, this state lies 10.0 meV per Fe below the state that parallel spins led to. Some spins of a parallel start turned over by themselves, so there is no relaxed parallel state to compare with. The list leaves out further states, from +173 up.", "The state that parallel spins led to gains 35 meV per Fe by a distortion that changes the crystal's symmetry, to which an opposed start led. No other order was obtained there."]}}